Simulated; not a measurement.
{"formula": "K3Sm2TbTe6", "space_group": "C2/m", "property": "effective masses", "method": {"name": "r²SCAN+rVV10 without spin–orbit coupling or phonons, as the bare bands' conductivity masses, averaged over each edge's carriers at 300 K", "program": "Our DFT code and BoltzTraP2 26.3.1", "known_error": "We have no test with 4f electrons in the core, and in our tests against HSE06 with spin–orbit coupling, r²SCAN's mean masses were 8% off for the electrons of 12 semiconductors and 13% off for the holes of nine, which were mostly too light."}, "notes": ["A carrier's mass is the harmonic mean over directions.", "The distance to the next band is the least at one k-point, among the states within 0.1 eV of the edge.", "Spin–orbit coupling on its heavy atoms can change the masses markedly.", "Real 4f levels, which are left out, can lie within the gap, and then take the place of a band edge.", "Coordinates of k are in the reciprocal axes of the conventional cell.", "The remaining notes are on the crystal's structure and ground state.", "Sm and Tb are calculated as trivalent, with their 4f electrons held in the core, so those moments and levels are left out. Their PAW files are pslibrary's, regenerated with an added f projector that was set by agreement with VASP.", "Sm's empty 4f level may really lie below the conduction band, and narrow the gap.", "The gap in r²SCAN+rVV10 is typically 20 to 30% too narrow, by our tests.", "With spin–orbit coupling a gap in r²SCAN+rVV10 is usually too narrow, so it needn't be nearer the real one than the gap without.", "The ground state's values with spin–orbit coupling are our DFT code's without it, plus the changes that VASP finds in r²SCAN, since our DFT code can't add it with our PAW files that hold 4f electrons in the core."], "caution": "The crystal's structure or ground state is in some doubt; see the notes after the results.", "structure": {"cell": {"a": 7.811, "b": 13.53, "c": 8.514, "beta": 107.81}, "sites": [["K", "2a", 0, 0, 0], ["K", "4g", 0, 0.3321, 0], ["Sm", "4h", 0, 0.1665, 0.5], ["Tb", "2d", 0, 0.5, 0.5], ["Te", "4i", 0.242, 0, 0.7149], ["Te", "8j", 0.2363, 0.3351, 0.7145]], "relaxed_in": "r²SCAN+rVV10", "starting_structure": "a calculated one from the Alexandria database"}, "values": {"electron_mass_mₑ": 0.48, "electron_masses_by_direction_mₑ": {"along b": 0.41, "along a": 0.41, "normal to the ab plane": 0.72}, "electron_density_of_states_mass_mₑ": 1.3, "effective_density_of_conduction_states_at_300_K_per_cm3": 3.8e+19, "conduction_bottom_at": "zone-boundary point k = (0.5, 0.5, −0.5)", "distance_to_the_next_conduction_band_eV": 0.23, "hole_mass_mₑ": 0.52, "hole_masses_by_direction_mₑ": {"along b": 0.38, "along a": 0.38, "normal to the ab plane": 2.1}, "hole_density_of_states_mass_mₑ": 1.0, "effective_density_of_valence_states_at_300_K_per_cm3": 2.5e+19, "valence_top_at": "Γ", "distance_to_the_next_valence_band_eV": 0.0}, "ground_state": {"method": "r²SCAN+rVV10", "program": "our DFT code", "energy_above_hull_meV_per_atom": 0, "magnetic_order_without_4f_moments": "none"}, "notes_on_the_results": {"notes": ["Two bands meet at the valence top, to within 5 meV.", "The remaining notes are on the crystal's structure and ground state.", "The ground state's band edges weren't searched for again with spin–orbit coupling, so its gap with that may be too wide."]}, "run_times": {"this_property": ["Our DFT code, r²SCAN+rVV10 single point with band energies, 6 runs (12 atoms, 3×3×3 k-mesh): from 11 s (bands at 46 k-points) to 47 s (bands at 183 k-points) on 16 vCPUs (Intel Xeon), summing to 3.3 min.", "BoltzTraP2, band interpolation and Boltzmann transport (12 atoms, 6 bands, 732 irreducible k-points): 32 s on 4 vCPUs (AMD EPYC).", "Together these used 54 vCPU-minutes."]}}